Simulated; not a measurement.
{"material": "amorphous SiO₂/largely crystalline HfO₂ with an oxide layer of 50% La and 50% Zr", "family": "dipole layers between amorphous silica and largely crystalline hafnia", "design": {"dopant": "Zr", "codopant": "La", "share": 50}, "added_cations_1e14_per_cm2": {"La": 3.63, "Zr": 3.63}, "method": "Learned potentials made this structure. NEP89 quenched the two films, and PET-MAD relaxed them, and then, with every mass set to 25 u, melted the middle of the stack at 5000 K, held it at 3200 K for 4.5 ps, cooled it to 1400 K in 9 ps and then to 100 K, and relaxed it. r²SCAN at 500 eV (PAW, Γ point, dipole correction) then relaxed it for up to 12 steps, towards 0.12 eV/Å. Atoms tagged 0 stayed where the potentials put them, and those tagged 2 moved as one body. The undoped stacks' and crystalline oxides' values were calculated beforehand in the DFT code, with the same PAW files. A threshold shift is the vacuum step of a blank, which is the same stack with a layer of HfO₂, less this stack's.", "check_against_measurements": "This method missed its check: for six elements, differences between mean shifts were 0.32 V off, where 0.25 was allowed and predicting no change gives 0.44. That supports a large change's direction, and not its size. The other quantities are unchecked. No measured shift was compared for Zr.", "limits": "There is no silicon channel, gate metal or fixed charge, and the layer was put at the interface by hand. The potentials have no explicit long-range electrostatics. PET-MAD's energies favour large dipoles more than r²SCAN's do, so it probably exaggerates differences between layers. The slab's free faces can set its gap. The melt's height is fixed by an assumed volume for each oxide, which the added thickness mostly repeats.", "note": "This is one small glass. Its step scatters from glass to glass by 0.6 to 1.2 V, depending on the layer, so only the mean of many is a prediction. A state's shares are as the DFT code divides it among the atoms, and another division would give other shares.", "zero_of_the_shifts": "The blank only adds HfO₂ to HfO₂, which should shift nothing, yet its vacuum step lies 0.26 ± 0.05 V from that of the stack with no layer, for an unknown cause. So the zero of these shifts is unsure by about that much, and those from the blank were mostly more negative than the measured ones.", "threshold_shift_of_all_cells_V": {"mean": -0.437, "standard_error": 0.067, "cells": 128, "mean_from_the_stack_with_no_layer": -0.173}, "r2SCAN": {"vacuum_step_hafnia_less_silica_eV": -1.322, "slab_gap_eV": 4.048, "highest_filled_state_shares": {"Si": 0.01, "O": 0.94, "Hf": 0.0, "Zr": 0.01, "La": 0.03}, "lowest_empty_state_shares": {"Si": 0.01, "O": 0.38, "Hf": 0.36, "Zr": 0.23, "La": 0.02}, "threshold_shift_V": -0.699, "largest_force_left_eV_per_angstrom": 0.494, "dopants": {"La": {"effective_coordination_number": 6.08, "oxygen_bond_angstrom": 2.468, "share_of_its_oxygens_on_Si": 0.82, "share_of_its_oxygens_on_Hf": 0.06}, "Zr": {"effective_coordination_number": 5.65, "oxygen_bond_angstrom": 2.096, "share_of_its_oxygens_on_Si": 0.29, "share_of_its_oxygens_on_Hf": 0.62}}, "Si_O_Si_bridges": 38, "oxygens_on_one_Si": 20, "O_O_bonds": 0}, "structure_from_the_learned_potentials": {"cell_angstrom": [10.5, 10.5, 29.0], "elements": "Si O O Si O O Si O O O O O O O O O O O Si Si O Si O O O O Si Si O O Si O O Si Si O Si O Si Si O O O O Si Si O O O O O O O Si Si O O O Si Si Si O O Si O O O Si O O O Si O Hf Hf O Hf O O O Hf O O Hf O O O O O O Hf Hf Hf O O O O Hf O Hf Hf O O Hf Hf O O Hf O Hf Hf O Hf O Hf O Hf O O O O O Hf O O Hf O O O Hf O O O O O O O O O O O Hf O Hf O O Zr Zr O O O O O O O O O Zr O La Zr La La O O La", "tags": "1101100101110010011011110110010001000101000001111001001000110110100010101112221221122122211212112222111212211222211211112211221211212112212211121111111111111111111111", "positions_angstrom": [[4.145, 9.7, 11.288], [3.843, 6.571, 9.827], [6.627, 9.704, 5.371], [6.21, 4.338, 16.337], [0.728, 9.733, 13.456], [6.718, 4.893, 7.565], [4.509, 2.993, 8.278], [5.867, 2.926, 9.141], [7.6, 8.615, 7.662], [2.912, 2.311, 15.984], [5.457, 5.916, 11.87], [9.832, 10.298, 10.11], [5.556, 5.339, 5.227], [1.045, 4.351, 5.888], [4.004, 9.578, 9.701], [8.348, 3.036, 8.228], [1.243, 9.675, 5.502], [7.57, 4.59, 10.173], [1.409, 8.759, 12.324], [0.204, 8.68, 6.278], [4.845, 8.288, 11.697], [8.508, 10.262, 11.157], [2.689, 9.72, 11.981], [0.853, 8.389, 10.711], [4.457, 6.346, 7.347], [8.37, 1.208, 11.787], [5.177, 7.001, 10.705], [7.862, 9.688, 6.447], [9.864, 2.401, 6.191], [10.158, 3.408, 10.807], [4.021, 10.445, 8.387], [7.293, 3.114, 5.779], [2.915, 6.08, 5.254], [1.006, 3.468, 9.854], [3.371, 5.82, 8.41], [4.822, 3.277, 6.698], [7.117, 3.914, 8.808], [7.338, 9.708, 10.134], [1.555, 5.878, 6.144], [4.898, 1.576, 12.858], [3.652, 4.265, 8.827], [3.831, 10.454, 5.267], [1.917, 5.953, 7.725], [3.85, 1.557, 8.477], [6.113, 4.17, 6.226], [4.403, 1.893, 16.497], [6.401, 7.318, 9.696], [6.844, 8.245, 13.924], [4.917, 0.553, 11.559], [1.891, 1.73, 6.12], [5.171, 9.845, 7.406], [1.553, 4.993, 10.119], [8.015, 0.734, 6.936], [0.844, 2.901, 6.624], [8.397, 7.957, 13.441], [9.223, 9.119, 5.769], [2.683, 10.059, 7.552], [0.941, 3.118, 8.238], [10.357, 8.885, 9.481], [7.555, 8.351, 9.254], [2.395, 0.167, 6.065], [1.532, 7.252, 12.836], [4.544, 8.148, 15.154], [8.362, 2.306, 6.757], [8.732, 9.084, 12.271], [4.749, 7.971, 5.348], [0.517, 7.113, 5.886], [4.431, 6.442, 5.733], [9.095, 7.804, 9.586], [0.293, 8.938, 7.885], [2.082, 2.523, 10.627], [5.069, 9.499, 5.806], [10.004, 0.26, 19.62], [0.719, 1.972, 19.593], [5.936, 9.752, 15.293], [3.592, 9.106, 21.953], [4.709, 7.358, 22.242], [6.074, 0.355, 23.714], [3.702, 5.57, 13.825], [3.59, 5.611, 21.954], [4.707, 0.356, 22.239], [4.416, 2.425, 18.05], [6.245, 5.433, 15.13], [7.372, 9.1, 23.343], [3.592, 2.108, 21.952], [1.683, 2.81, 18.137], [8.842, 5.604, 21.954], [6.118, 2.1, 21.756], [8.517, 0.35, 23.765], [7.593, 10.058, 16.27], [8.937, 7.488, 18.612], [2.124, 9.105, 23.347], [1.031, 5.836, 19.638], [3.268, 3.858, 23.766], [9.976, 8.83, 17.555], [4.785, 3.846, 20.205], [8.516, 3.849, 23.764], [4.706, 3.859, 22.24], [8.521, 7.352, 23.771], [7.369, 2.1, 23.34], [1.138, 9.364, 19.093], [3.243, 5.975, 16.486], [5.02, 0.325, 20.113], [2.121, 2.107, 23.342], [0.321, 9.181, 15.567], [0.825, 3.857, 23.716], [8.843, 9.1, 21.953], [5.764, 9.067, 19.487], [1.331, 4.414, 16.078], [9.961, 7.352, 22.245], [9.957, 3.852, 22.241], [0.872, 9.095, 21.763], [7.372, 5.601, 23.343], [10.31, 3.914, 20.083], [3.197, 7.935, 16.974], [3.273, 7.359, 23.773], [8.774, 4.114, 18.47], [5.103, 7.255, 20.122], [5.68, 0.666, 13.946], [1.918, 9.527, 17.199], [6.12, 9.098, 21.759], [6.08, 7.352, 23.716], [3.091, 4.179, 17.443], [2.674, 4.982, 19.144], [6.075, 3.855, 23.714], [2.121, 5.607, 23.346], [7.681, 9.03, 18.969], [0.868, 2.1, 21.758], [7.566, 6.084, 18.755], [5.796, 2.143, 19.582], [6.119, 5.602, 21.758], [5.67, 2.935, 12.412], [0.869, 5.601, 21.76], [7.245, 3.733, 19.671], [2.066, 7.535, 18.874], [3.267, 0.358, 23.764], [8.841, 2.099, 21.95], [10.191, 7.518, 20.116], [0.83, 7.351, 23.721], [0.826, 0.357, 23.715], [2.049, 0.464, 19.666], [5.865, 5.416, 19.593], [8.571, 6.467, 12.833], [9.957, 0.351, 22.241], [5.31, 4.869, 17.636], [7.171, 1.255, 18.515], [0.789, 2.392, 16.178], [1.913, 5.786, 14.657], [5.42, 3.001, 15.786], [0.11, 2.467, 14.356], [4.881, 8.594, 17.818], [9.335, 8.18, 14.743], [3.36, 2.066, 13.072], [4.734, 0.36, 16.405], [1.622, 7.661, 15.485], [10.334, 0.53, 16.26], [10.094, 5.739, 18.189], [5.361, 6.698, 13.944], [1.332, 4.661, 13.021], [7.872, 3.418, 12.045], [8.712, 0.3, 17.753], [3.439, 4.243, 11.822], [10.482, 5.92, 11.499], [7.723, 4.027, 16.78], [9.707, 2.355, 17.926], [1.012, 1.656, 12.545]]}, "structure_after_r2SCAN": {"cell_angstrom": [10.5, 10.5, 29.0], "elements": "Si O O Si O O Si O O O O O O O O O O O Si Si O Si O O O O Si Si O O Si O O Si Si O Si O Si Si O O O O Si Si O O O O O O O Si Si O O O Si Si Si O O Si O O O Si O O O Si O Hf Hf O Hf O O O Hf O O Hf O O O O O O Hf Hf Hf O O O O Hf O Hf Hf O O Hf Hf O O Hf O Hf Hf O Hf O Hf O Hf O O O O O Hf O O Hf O O O Hf O O O O O O O O O O O Hf O Hf O O Zr Zr O O O O O O O O O Zr O La Zr La La O O La", "tags": "1101100101110010011011110110010001000101000001111001001000110110100010101112221221122122211212112222111212211222211211112211221211212112212211121111111111111111111111", "positions_angstrom": [[4.079, 9.569, 11.281], [3.77, 6.599, 9.793], [6.627, 9.704, 5.371], [5.346, 4.298, 15.779], [0.509, 9.964, 13.172], [6.718, 4.893, 7.565], [4.509, 2.993, 8.278], [5.866, 2.933, 9.135], [7.6, 8.615, 7.662], [1.717, 2.085, 15.133], [5.427, 5.791, 11.686], [9.567, 10.341, 9.96], [5.556, 5.339, 5.227], [1.045, 4.351, 5.888], [3.916, 9.559, 9.691], [8.348, 3.036, 8.228], [1.243, 9.675, 5.502], [7.629, 4.606, 10.155], [1.187, 8.829, 12.189], [0.204, 8.68, 6.278], [4.909, 8.186, 11.588], [8.296, 10.292, 11.057], [2.72, 9.369, 12.1], [0.836, 8.63, 10.558], [4.457, 6.346, 7.347], [8.093, 1.236, 11.636], [5.175, 6.911, 10.57], [7.862, 9.688, 6.447], [9.864, 2.401, 6.191], [10.088, 3.372, 10.755], [4.021, 10.445, 8.387], [7.293, 3.114, 5.779], [2.915, 6.08, 5.254], [0.945, 3.462, 9.834], [3.371, 5.82, 8.41], [4.822, 3.277, 6.698], [7.117, 3.914, 8.808], [7.131, 9.624, 10.096], [1.555, 5.878, 6.144], [4.841, 1.558, 12.776], [3.652, 4.265, 8.827], [3.831, 10.454, 5.267], [1.917, 5.953, 7.725], [3.85, 1.557, 8.477], [6.113, 4.17, 6.226], [3.277, 1.971, 15.676], [6.378, 7.196, 9.547], [6.604, 8.351, 13.83], [4.857, 0.4, 11.606], [1.891, 1.73, 6.12], [5.171, 9.845, 7.406], [1.442, 5.003, 10.071], [8.015, 0.734, 6.936], [0.844, 2.901, 6.624], [8.165, 8.048, 13.361], [9.223, 9.119, 5.769], [2.683, 10.059, 7.552], [0.941, 3.118, 8.238], [10.248, 8.973, 9.419], [7.489, 8.307, 9.223], [2.395, 0.167, 6.065], [0.88, 7.306, 12.638], [4.147, 8.228, 14.736], [8.362, 2.306, 6.757], [8.561, 9.16, 12.208], [4.749, 7.971, 5.348], [0.517, 7.113, 5.886], [4.431, 6.442, 5.733], [9.046, 7.804, 9.583], [0.293, 8.938, 7.885], [2.003, 2.511, 10.616], [5.069, 9.499, 5.806], [9.151, 0.594, 19.214], [-0.09, 2.259, 18.99], [5.39, 9.794, 15.164], [2.674, 9.413, 21.261], [3.792, 7.664, 21.549], [5.157, 0.661, 23.022], [3.362, 5.955, 13.426], [2.673, 5.918, 21.261], [3.79, 0.663, 21.547], [3.452, 2.466, 17.278], [5.776, 5.427, 14.719], [6.455, 9.407, 22.65], [2.674, 2.415, 21.259], [0.902, 2.978, 17.496], [7.925, 5.91, 21.261], [5.201, 2.407, 21.063], [7.6, 0.657, 23.072], [7.086, 9.739, 16.177], [8.132, 7.785, 17.674], [1.207, 9.411, 22.654], [0.104, 6.125, 18.973], [2.35, 4.165, 23.073], [9.456, 9.277, 17.233], [3.919, 4.135, 19.476], [7.599, 4.156, 23.071], [3.789, 4.166, 21.547], [7.604, 7.659, 23.078], [6.452, 2.406, 22.648], [0.368, 9.55, 18.764], [2.654, 6.257, 16.211], [4.086, 0.636, 19.466], [1.204, 2.413, 22.649], [-0.003, 9.541, 15.253], [-0.092, 4.164, 23.023], [7.926, 9.407, 21.26], [5.164, 9.49, 18.899], [0.862, 4.638, 15.614], [9.044, 7.659, 21.553], [9.04, 4.158, 21.548], [-0.045, 9.402, 21.07], [6.455, 5.908, 22.65], [9.387, 4.219, 19.409], [2.673, 8.223, 16.546], [2.356, 7.666, 23.08], [7.881, 4.389, 17.857], [4.34, 7.611, 19.355], [5.73, 0.84, 13.928], [1.364, 9.772, 16.865], [5.203, 9.405, 21.066], [5.162, 7.659, 23.023], [2.366, 4.4, 17.069], [1.722, 5.145, 18.688], [5.158, 4.162, 23.021], [1.204, 5.914, 22.653], [7.084, 9.138, 18.686], [-0.049, 2.407, 21.065], [6.76, 6.285, 17.925], [4.882, 2.386, 18.85], [5.202, 5.909, 21.065], [5.525, 2.925, 12.235], [-0.048, 5.907, 21.067], [6.414, 3.983, 19.092], [1.312, 7.762, 18.467], [2.35, 0.665, 23.072], [7.924, 2.406, 21.257], [9.242, 7.733, 19.384], [-0.087, 7.658, 23.028], [-0.091, 0.663, 23.023], [1.193, 0.757, 19.18], [5.108, 5.719, 18.95], [8.36, 6.57, 12.739], [9.04, 0.658, 21.548], [4.553, 4.896, 17.103], [6.258, 1.152, 18.092], [-0.192, 2.776, 15.676], [1.569, 6.038, 14.251], [4.211, 3.285, 15.116], [-0.968, 3.009, 13.862], [4.493, 9.065, 17.097], [9.061, 8.276, 14.704], [3.29, 2.001, 12.962], [3.805, 0.494, 15.547], [1.365, 8.045, 15.014], [9.601, 0.824, 15.704], [9.263, 5.978, 17.426], [5.139, 6.876, 13.557], [1.219, 4.579, 12.839], [7.774, 3.376, 12.196], [8.057, 0.521, 17.358], [3.383, 4.25, 11.721], [10.088, 5.851, 11.191], [6.741, 3.682, 16.31], [8.866, 2.589, 17.406], [0.897, 2.006, 12.627]]}, "run_times": ["melt and quench of 2 cells with the learned potential PET-MAD, 64 runs (166 atoms): 2,901 to 5,282 s each on 4 vCPUs (AMD EPYC, Intel Xeon).", "r²SCAN relaxation, 128 runs (166 atoms): 140 to 1,942 s each on 16 vCPUs (AMD EPYC, Intel Xeon).", "HSE06 single point, 4 runs (166 atoms): 425 to 568 s each on 16 vCPUs (AMD EPYC)."]}